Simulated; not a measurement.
{"formula": "C6H5O3N", "space_group": "P2_1", "property": "band gap", "method": {"name": "HSE06, without phonons or spin–orbit coupling, but for the values that name the coupling", "program": "dft", "known_error": ""}, "notes": ["Coordinates of k are in the reciprocal axes of the conventional cell."], "caution": "The crystal's structure or ground state is in some doubt; see the notes after the results.", "values": {"band_gap_eV": 3.7, "gap_type": "indirect", "valence_top_at": "zone-boundary point k = (0, 0, 0.5)", "conduction_bottom_at": "zone-boundary point k = (0.5, 0, 0)", "least_direct_gap_eV": 3.82, "least_direct_gap_at": "Γ", "band_gap_with_spin_orbit_eV": 3.7}, "structure": {"cell": {"a": 3.641, "b": 6.818, "c": 11.091, "beta": 96.51}, "sites": [["C", "2a", -0.0051, 0, 0.149], ["C", "2a", 0.1834, 0.3346, 0.7902], ["C", "2a", 0.2548, 0.3454, 0.6688], ["C", "2a", 0.4157, 0.0113, 0.8063], ["C", "2a", 0.4137, 0.1827, 0.6175], ["C", "2a", 0.4925, 0.0166, 0.6865], ["H", "2a", 0.0508, 0.5947, 0.6655], ["H", "2a", 0.1921, 0.1532, 0.9405], ["H", "2a", 0.3831, 0.3892, 0.3501], ["H", "2a", 0.4705, 0.8864, 0.8652], ["H", "2a", 0.4737, 0.1877, 0.5241], ["O", "2a", 0.0454, 0.9789, 0.0407], ["O", "2a", 0.0841, 0.1463, 0.2169], ["O", "2a", 0.1675, 0.5059, 0.6041], ["N", "2a", 0.2668, 0.1687, 0.8528]], "relaxed_in": "r²SCAN+rVV10", "starting_structure": "a measured one from the Crystallography Open Database"}, "ground_state": {"method": "r²SCAN+rVV10", "program": "dft", "energy_above_hull_meV_per_atom": 210, "band_gap_eV": 2.88, "magnetic_order": "none"}, "notes_on_the_results": {"notes": ["Spin–orbit coupling doesn't change the gap in r²SCAN on this structure, and so is taken not to change HSE06's.", "The remaining notes are on the crystal's structure and ground state.", "Its volume ends 5% smaller than in the measured structure from which it began. The calculation leaves out thermal and zero-point expansion.", "Another structure of this formula, in space group P-1, made of separate C₆H₅O₃N molecules whose atoms are bonded differently, lies 35 meV per atom below the crystal."]}, "run_times": {"this_property": ["HSE06 single point with band energies (30 atoms, 36 k-points, bands at 6 k-points): 22 s on 16 vCPUs (AMD EPYC).", "r²SCAN single point, 2 runs (30 atoms): 10 s (36 k-points) and 31 s (150 k-points) on 4 vCPUs.", "r²SCAN single point with band energies, 3 runs (30 atoms, 36 k-points): from 9 s (bands at 11 k-points) to 23 s (bands at 100 k-points) on 4 vCPUs (AMD EPYC), summing to 43 s.", "r²SCAN+SOC single point with band energies (30 atoms, 36 k-points, with a search for the band edges over many further k-points): 46 s on 16 vCPUs (AMD EPYC).", "Together these used 24 vCPU-minutes.", "Of these, the runs added for a study of the band edges with spin–orbit coupling (methods run: r²SCAN, r²SCAN+SOC) used 18 vCPU-minutes.", "A calculation may also rest on runs that weren't added for it."]}}